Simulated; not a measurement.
{"material": "amorphous Ni₆₆B₁₅P₁₁Si₈", "nominal_atomic_percent": {"B": 15.0, "Ni": 66.0, "P": 11.0, "Si": 8.0}, "how_its_cells_were_made": "The learned potential PET-MAD-S 1.6 cooled 6 melts of about 100 atoms (starting temperature 2400 to 2700 K) at 67 to 73 K/ps, with its pressure corrected to DFT's, to 45% of their starting temperature, and then to 300 K in a few ps. VASP, in r²SCAN at one k-point, without spin, then relaxed each glass's atoms and volume at 0 K. So fast a quench leaves more disorder than a real glass has, and the composition may really crystallise or unmix.", "cell": "Number 3 of 6. One cell's values scatter about the glass's.", "atoms_in_the_cell": {"B": 15, "Ni": 66, "P": 11, "Si": 8}, "structure": {"method": "A learned potential's quench, relaxed in r²SCAN by VASP.", "cubic_cell_side_angstrom": 10.072, "positions_angstrom": {"B": [[1.51, 1.05, 3.88], [5.64, 8.72, 5.55], [2.34, 7.85, 2.32], [1.93, 1.37, 0.25], [3.22, 1.05, 7.47], [1.55, 0.88, 6.86], [5.03, 1.2, 8.17], [0.77, 9.93, 2.72], [7.05, 4.27, 9.55], [3.81, 9.02, 4.97], [8.21, 6.09, 7.22], [8.36, 0.56, 7.12], [2.1, 8.58, 9.39], [3.03, 5.72, 4.54], [4.77, 2.58, 0.61]], "Ni": [[7.05, 2.65, 0.69], [1.21, 3.33, 0.04], [3.23, 3.53, 1.67], [4.67, 10.01, 6.59], [6.41, 8.4, 3.75], [3.3, 4.51, 9.43], [9.21, 2.94, 1.78], [9.96, 1.32, 0.14], [2.82, 6.85, 8.83], [9.32, 1.03, 3.57], [10.06, 9.68, 6.77], [9.14, 7.54, 4.99], [1.07, 5.38, 5.03], [0.17, 5.7, 7.19], [5.14, 0.43, 4.27], [2.92, 9.64, 3.16], [2.78, 6.43, 6.44], [3.76, 9.61, 8.84], [8.11, 7.1, 2.5], [4.63, 7.03, 4.93], [1.67, 9.59, 1.01], [6.94, 8.64, 0.91], [2.09, 3.16, 4.1], [8.87, 9.57, 8.98], [3.69, 8.22, 0.85], [5.44, 3.25, 8.77], [5.14, 6.39, 9.64], [2.4, 7.62, 4.36], [8.5, 3.94, 7.46], [8.16, 2.13, 5.76], [4.43, 4.94, 3.36], [2.45, 9.01, 6.71], [1.98, 5.76, 2.78], [2.19, 2.81, 7.04], [5.5, 4.44, 0.96], [9.62, 3.55, 4.1], [8.79, 5.57, 9.16], [0.49, 7.79, 8.45], [6.21, 3.58, 4.66], [7.08, 0.53, 2.48], [4.64, 2.31, 6.53], [1.4, 7.13, 0.64], [1.48, 0.28, 8.72], [6.48, 5.27, 7.83], [8.2, 5.19, 5.36], [5.67, 0.72, 10.02], [3.66, 1.02, 1.31], [0.41, 7.8, 2.74], [7.56, 9.7, 5.49], [0.55, 1.69, 5.46], [0.81, 9.39, 4.63], [9.86, 1.88, 7.77], [9.22, 9.52, 1.54], [7.57, 4.62, 2.67], [4.86, 7.67, 7.41], [2.93, 0.97, 5.27], [5.57, 6.85, 2.07], [3.97, 4.44, 5.73], [5.42, 2.39, 2.55], [1.36, 1.73, 2.09], [7.35, 7.45, 8.85], [7.39, 1.79, 8.31], [6.84, 7.13, 6.06], [9.83, 5.41, 1.26], [3.36, 2.08, 9.21], [6.56, 9.62, 7.81]], "P": [[6.55, 3.32, 6.77], [5.47, 8.49, 9.41], [1.06, 3.86, 2.25], [4.26, 5.45, 7.71], [0.22, 3.68, 6.22], [8.51, 9.08, 3.56], [7.64, 2.49, 3.38], [7.82, 0.67, 0.37], [4.18, 2.65, 4.28], [1.13, 5.44, 9.25], [0.92, 7.55, 6.15]], "Si": [[5.07, 9.47, 2.21], [8.41, 8.3, 7.13], [7.22, 6.01, 0.72], [9.0, 3.26, 9.58], [9.22, 7.61, 0.37], [9.55, 5.74, 3.5], [3.65, 5.88, 1.26], [6.43, 5.98, 4.07]]}}, "density": {"method": "The volume that VASP's r²SCAN gave after the learned potential's quench.", "known_error": "Against 31 measured amorphous metals it was 3% high on average, and its root-mean-square error in a change was 9%.", "g_per_cm3": 7.48}, "resistivity": {"method": "Calculated by the Kubo–Greenwood formula, in r²SCAN without spin, by our plane-wave PAW DFT code, at 500 eV on a shifted 3×3×3 mesh. The formula's delta function is broadened to a half-width of 0.1 eV at 1/e of its height. The conductivity is averaged over the axes. The structure is VASP's relaxed one, with no thermal motion, so the temperature enters only by the Fermi function. Spin–orbit coupling, localisation beyond the cell, and a real sample's impurities, voids and surfaces are left out.", "known_error": "It narrowly missed our bar on 93 measured amorphous metals with under 40% of Mn, Fe and Co. It was about 10% low on average, and the root-mean-square error of the logarithm was 26% (32% among films), against 53% for one constant. By a split made afterwards, the 71 that are based on transition metals give 21% against 28%, with 83% of clearly different pairs in the right order, where our bar is 85%. All ten that measure over 300 µΩ cm came out at 0.4 to 0.7 of that. Only one of the 93 held nitrogen, and none was a boride or phosphide of an early transition metal.", "at_300_k_microohm_cm": 160.0, "at_other_broadenings_microohm_cm": {"0.05 eV": 187.0, "0.2 eV": 159.0, "0.4 eV": 161.0}, "notes_on_the_results": {"cautions": ["Among the checked alloys that were calculated at 100 to 200 µΩ cm, one constant did as well as this method (22%), so a small difference from another such alloy may not be real."]}}, "density_of_states": {"method": "Our sums over the same levels, in r²SCAN without spin, by our plane-wave PAW DFT code, each broadened by exp(−x²/s²) with s = 0.15 eV, and counting both spins.", "known_error": "It wasn't checked against measurements. A measured Sommerfeld coefficient is larger than the bare one, by the electrons' coupling to vibrations and spins.", "at_the_fermi_level_per_ev_and_atom": 0.44}, "run_times": ["r²SCAN ground state and Kubo–Greenwood sums in our DFT code (100 atoms): 158 s on 16 vCPUs (AMD EPYC)."]}